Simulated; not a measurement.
{"formula": "MnPd3Te8", "space_group": "C2/m", "property": "Bader charges", "method": {"name": "r²SCAN+rVV10, with Bader's analysis of the density", "program": "our DFT code", "known_error": "In our tests on over 100 crystals, our DFT code's and VASP's mean charges of an element differed by 0.01 e in the median, and by about 0.3 e at most, in perchlorates, where our DFT code's match a calculation with all the electrons."}, "notes": ["Sites are numbered by element in the order of the structure's list, and are given only where an element's atoms differ by 0.05 e or more.", "A Bader charge is not an oxidation state: in a salt it's usually smaller, and in an alloy it also counts how the atoms share the space.", "Our own script averages the atoms' charges, and gives any maximum of the density on a bond between two like atoms of a non-metal or metalloid to those atoms.", "Electrons between the atoms, as in an electride, count as an atom's unless the density has a maximum there.", "The values leave out spin–orbit coupling.", "The remaining notes are on the crystal's structure and ground state.", "r²SCAN+rVV10 can give a metal moments that are too large, or that the real one lacks, and can choose the wrong order."], "caution": "The crystal's structure or ground state is in some doubt; see the notes after the results.", "values": {"mean_charges_e": {"Mn": 0.83, "Pd": -0.15, "Te": -0.05}, "charges_of_unlike_sites_e": {"Te1": -0.07, "Te2": 0.08, "Te3": -0.1}, "mean_basin_volumes_Å3": {"Mn": 12.7, "Pd": 18.2, "Te": 29.0}}, "structure": {"cell": {"a": 10.589, "b": 8.085, "c": 8.764, "beta": 127.1}, "sites": [["Mn", "2a", 0, 0, 0], ["Pd", "2b", 0, 0.5, 0], ["Pd", "4f", 0.25, 0.25, 0.5], ["Te", "4i", 0.0387, 0, 0.3369], ["Te", "4i", 0.4634, 0, 0.6655], ["Te", "8j", 0.2158, 0.2506, 0.1661]], "relaxed_in": "r²SCAN+rVV10", "starting_structure": "a calculated one from the Alexandria database"}, "ground_state": {"method": "r²SCAN+rVV10", "program": "our DFT code", "energy_above_hull_meV_per_atom": 18, "magnetic_order": "antiferromagnetic", "kind_of_order_is_decided_in_this_method": false}, "notes_on_the_results": {"notes": ["The remaining notes are on the crystal's structure and ground state.", "The magnetic order is undecided, since the lowest states are too close to rank with confidence."]}, "run_times": {"this_property": ["Our DFT code, r²SCAN+rVV10 single point with Bader charges (24 atoms, 150 k-points, spin-polarised): 1.9 min on 16 vCPUs (AMD EPYC)."]}}